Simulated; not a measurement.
{"formula": "Ba2PdO3", "space_group": "Immm", "property": "Raman spectrum", "method": {"name": "harmonic modes at Γ, from force constants, Born charges and Raman tensors by perturbation theory in r²SCAN, with Placzek's formula for a powder's areas at 532 nm and 300 K, off resonance", "program": "The DFT code, with our own scripts for the modes, their symmetries and their areas", "known_error": "In our tests on 40 insulators, half of 110 measured Raman lines were met within 1.4%, and nine in ten within 7%."}, "notes": ["Strongest means of largest area. Widths aren't calculated, and a narrow line may stand taller.", "Only a few kinds of bond are examined in naming a mode's motion, so it may also stretch others.", "Wavevectors q are in the reciprocal axes of the conventional cell."], "caution": "Some of these results are doubtful; see the notes after them.", "structure": {"cell": {"a": 3.847, "b": 4.102, "c": 13.313}, "sites": [["Ba", "4i", 0, 0, 0.3546], ["Pd", "2a", 0, 0, 0], ["O", "2d", 0.5, 0, 0.5], ["O", "4i", 0, 0, 0.1546]], "relaxed_in": "r²SCAN", "starting_structure": "a measured one from the Crystallography Open Database"}, "values": {"lines_allowed_by_symmetry": 6, "strongest_line_cm-1": null, "strongest_line_percent_of_area": null, "strongest_line_efficiency_1e-9_per_cm_per_sr": null, "total_efficiency_1e-9_per_cm_per_sr": null, "lines": [{"frequency_cm-1": 88, "symmetry": "B3g", "area_percent_of_strongest": null, "kinetic_energy_and_motion": "Ba 99%"}, {"frequency_cm-1": 90, "symmetry": "B2g", "area_percent_of_strongest": null, "kinetic_energy_and_motion": "Ba 96%"}, {"frequency_cm-1": 153, "symmetry": "Ag", "area_percent_of_strongest": null, "kinetic_energy_and_motion": "Ba 100%"}, {"frequency_cm-1": 168, "symmetry": "B2g", "area_percent_of_strongest": null, "kinetic_energy_and_motion": "O 96%"}, {"frequency_cm-1": 254, "symmetry": "B3g", "area_percent_of_strongest": null, "kinetic_energy_and_motion": "O 99%"}, {"frequency_cm-1": 492, "symmetry": "Ag", "area_percent_of_strongest": null, "kinetic_energy_and_motion": "O 100%; stretches Pd–O"}], "optical_modes_by_where_symmetry_allows_them": {"Raman": "2Ag + 2B2g + 2B3g", "infrared": "3B1u + 3B2u + 3B3u"}, "mean_electronic_permittivity": 5.36}, "ground_state": {"method": "r²SCAN", "program": "dft", "energy_above_hull_meV_per_atom": 0, "magnetic_order": "none"}, "notes_on_the_results": {"notes": ["In r²SCAN the crystal has almost no gap, so any laser would be in resonance. So the lines' areas are unsettled, and nothing that rests on them counts as a value.", "By the unsettled areas, the line of largest area, at 492 cm⁻¹ and of symmetry Ag, has an efficiency of 744 × 10⁻⁹ per cm and steradian, and 64% of the area of all the lines. Together, they have 1156 × 10⁻⁹ per cm and steradian.", "In the vibration at 492 cm⁻¹, with the largest move of an atom taken as 0.1 Å, the first-order changes of length include 0.00 to +0.10 Å for Pd–O (2.05 to 2.06 Å long) and −0.10 to 0.00 Å for Ba–O (2.66 to 2.81 Å long, and changing most at 2.66).", "For the three strongest lines by the unsettled areas, the sites with at least 15% of the kinetic energy are: O2 (100%) in the Ag line at 492 cm⁻¹; O2 (99%) in the B3g line at 254 cm⁻¹; Ba (100%) in the Ag line at 153 cm⁻¹. An element's sites are numbered in the structure's order.", "With a least direct gap of only 0.81 eV in r²SCAN, the Raman strengths are rough, and in our test a gap of 1.2 eV gave ZnO the wrong strongest line. They grow fast as a gap narrows, so any error in the gap shows in them, and a laser of 2.33 eV that is near the real gap, or above it, gives other strengths, by resonance.", "The lowest frequency is too near zero to tell whether the crystal would distort, since for such a vibration a real one under 20 cm⁻¹ can't be told from an imaginary one.", "The polar mode at 9 cm⁻¹ is so soft that a small error in the forces would move it far.", "Its harmonic spectrum, by frozen waves, has a mode of 24i cm⁻¹ at q = (0, 1/2, 0), so the crystal may distort at 0 K, and all of this is for the undistorted structure.", "The remaining notes are on the crystal's structure and ground state.", "In r²SCAN, a gap as narrow as this crystal's is often half the real one, or less."]}, "run_times": {"this_property": ["r²SCAN DFPT Γ-point phonons, permittivity and Born charges with their ground state (6 atoms, 240 k-points, 960-point k-mesh for the density and further k-points of its own for the field's response): 62 s on 16 vCPUs (AMD EPYC).", "r²SCAN DFPT Γ-point phonons with their ground state (6 atoms, 972 k-points): 47 s on 16 vCPUs (AMD EPYC).", "r²SCAN DFPT Raman tensors and χ⁽²⁾ with their ground state (6 atoms, 6×6×6 k-mesh, 14×14×14 k-mesh for the density and further k-points of its own for the field's response): 4.2 min on 16 vCPUs (AMD EPYC).", "Together these used 97 vCPU-minutes."]}}